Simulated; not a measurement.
{"what": "The passage of one Re atom through monolayer 1H-WSe₂ with two neighbouring Se vacancies in the upper face.", "series": ["Metals through monolayer 1H-WSe₂ with two neighbouring Se vacancies in the upper face (the metal changes)", "Re through openings in monolayer 1H-WSe₂ (the opening changes)"], "method": "Plane-wave PAW DFT in our DFT code, with a smooth cutoff about 450 eV, Gaussian smearing of 0.01 eV, a dipole correction and a search for lower electronic states at each minimum and top. Structures, and every value that names no other method, are from r²SCAN+rVV10 on Γ alone, at its own lattice constant. The values of HSE06+rVV10, rev-vdW-DF2, RPBE are single points at those structures, and not their own minima or saddles. HSE06's rVV10 has our DFT code's own fitted damping. RPBE has no dispersion. Each value under energies includes the change that r²SCAN+rVV10 gave on a Γ-centred 3×3 k-mesh. The periodic cell is neutral, with one guest, and the sheet free-standing, with no substrate, metal film or field. Energies are static, with no zero-point or thermal terms, and with collinear spin and no spin–orbit coupling.", "search": "The learned potential PET-MAD-S 1.6 proposed the structures: it dropped the atom on up to ten spots of each face (or of one, where they're alike) and put it at 16 random places in the sheet, all within 2.3 Å of the defect's middle, and relaxed 14 ways through, of which 2 had their minima relaxed in DFT. The minima and tops given here were then relaxed in r²SCAN+rVV10, with every atom free and the cell fixed, the tops by a climbing elastic band. The atom was also dropped into the widest channel, and straight over the potential's best landing, in r²SCAN+rVV10 itself. The path is the lowest over all those hops, which may be joined through copies by symmetry. Hops that looked far lower than the highest weren't climbed. No path was tried on which the atom stays behind in place of one of the sheet's, so a lower route may exist.", "lab_check": "The barriers are unchecked, as we found no measured one for a metal's passage through a known opening. Against related measurements, mostly on supported sheets or bulk crystals, r²SCAN+rVV10 missed two of our marks. Taking a top under the free atom's energy plus 0.3 eV as passable, it gave 4 of 5 reported outcomes (3 of them inferred with DFT's help), but not the only one that was blocked, Au at bilayer silica. For K on graphene it gave a binding 46% (0.46 eV) stronger, and a height just over 7% lower, than those on graphite, against marks of 25% and 7%. It met our marks on 6 bond lengths in graphene's holes (1.2% off on average; 4 are EXAFS fits of N-doped carbon powders) and on adatoms' sites and magnetism (5 of 6 right, but not Co's site).", "known_errors": "The search can miss a lower path or minimum. A second one, with other random starts and twice the effort, moved 5 of 58 random cases' barriers by over 0.1 eV: one down by 0.4 eV (53%), and four up by 8 to 14%. Another learned potential led DFT to a barrier over 0.1 eV lower in 2 of 27 (by 4 to 5%), and to such a deeper minimum in 1 of 28 (by 7% of its binding). Cells about twice as large moved 10 barriers by 0.05 eV on average (1.5% of their mean, but 45% of the smallest), and their binding energies by up to 7%, though the cases that depend most on the k-mesh weren't among them. In 4 cases VASP, on the same structures, differed by up to 0.02 eV in the barrier (at most 8%) and up to 0.13 eV in the binding energy (29% of that one).", "definitions": "A minimum counts if the guest has pulled none of the sheet's atoms from its place and lies within 3.1 Å of the defect's axis, or else only where no other was found. A landing is the lowest such one that an atom dropped from that side relaxed into, which can lie within the sheet, or at which the proposed paths stopped at over 2.2 Å from the middle on that side, if the way from there has the same top. A barrier is the path's top over that landing, so it leaves out the energy to get away again afterwards. The binding energy is the free atom's and the empty sheet's, less that of the deepest minimum that counts, which needn't lie on the path. A height is over the sheet's middle plane, as that lies about the atom. The solid metal is hcp Re.", "empty_sheet": {"cell": "W27Se52", "unstrained_lattice_constant_A": 3.299, "faces_are_alike": false, "widest_straight_channel_radius_to_the_nuclei_A": 1.67, "cell_moment_muB": {"r²SCAN+rVV10": 0.0, "HSE06+rVV10": 0.0, "rev-vdW-DF2": 0.0, "RPBE": 0.0}, "highest_filled_and_lowest_empty_level_from_the_upper_vacuum_eV": {"r²SCAN+rVV10": [-5.39, -4.25], "HSE06+rVV10": [-5.62, -4.1]}, "about": "This is the lowest form that was found from starts near the plain cut. One whose atoms have hopped to other sites could be lower.", "largest_move_as_the_opening_relaxed_A": 0.35}, "free_atom_moment_muB": {"r²SCAN+rVV10": 5.0, "HSE06+rVV10": 5.0, "rev-vdW-DF2": 5.0, "RPBE": 5.0}, "outcome": "In r²SCAN+rVV10 the cell's moment is 3 μB at the upper landing and 1 at the top, so the barrier assumes that the spin changes freely on the way.", "energies": {"barrier_from_below_eV": {"r²SCAN+rVV10": 1.14, "HSE06+rVV10": 1.15, "rev-vdW-DF2": 1.08, "RPBE": 1.18}, "binding_energy_eV": {"r²SCAN+rVV10": 5.17, "HSE06+rVV10": 5.01, "rev-vdW-DF2": 5.12, "RPBE": 4.08}, "top_over_the_free_atom_eV": {"r²SCAN+rVV10": -3.55, "HSE06+rVV10": -3.37, "rev-vdW-DF2": -3.74, "RPBE": -2.46}, "deepest_minimum_over_the_solid_metal_eV": {"r²SCAN+rVV10": 2.79}, "top_over_the_solid_metal_eV": {"r²SCAN+rVV10": 4.41}}, "landing_from_above": {"height_A": 1.75, "nearest_neighbours_A": {"W": [2.5, 2.59, 2.66], "Se": [2.89]}, "guest_hirshfeld_moment_muB": 2.17, "guest_bader_charge_e": -0.03, "largest_move_of_a_sheet_atom_A": 0.14, "cell_moment_muB": {"r²SCAN+rVV10": 3.0, "HSE06+rVV10": 3.0, "rev-vdW-DF2": 3.0, "RPBE": 3.0}, "highest_filled_and_lowest_empty_level_from_the_upper_vacuum_eV": {"r²SCAN+rVV10": [-4.93, -4.2], "HSE06+rVV10": [-5.21, -4.04]}}, "landing_from_below": {"height_A": -0.28, "nearest_neighbours_A": {"W": [2.41, 2.81, 2.83, 3.18, 3.29], "Se": [2.47, 2.53, 2.59, 2.68]}, "guest_hirshfeld_moment_muB": 0.1, "guest_bader_charge_e": 0.23, "sheet_bonds_opened": ["Se–W from 2.49 to 4.73 Å", "Se–W from 2.51 to 3.91 Å"], "sheet_bonds_made": ["Se–W from 4.19 to 2.88 Å"], "largest_move_of_a_sheet_atom_A": 2.07, "cell_moment_muB": {"r²SCAN+rVV10": 1.0, "HSE06+rVV10": 1.0, "rev-vdW-DF2": 1.0, "RPBE": 1.0}, "highest_filled_and_lowest_empty_level_from_the_upper_vacuum_eV": {"r²SCAN+rVV10": [-4.83, -4.18], "HSE06+rVV10": [-5.13, -4.03]}}, "top_of_the_path": {"height_A": 0.64, "nearest_neighbours_A": {"Se": [2.48, 2.65, 2.91], "W": [2.48, 2.49, 2.67, 3.06]}, "guest_hirshfeld_moment_muB": 0.79, "guest_bader_charge_e": -0.01, "sheet_bonds_opened": ["Se–W from 2.49 to 3.63 Å"], "sheet_bonds_made": ["Se–W from 4.19 to 2.82 Å"], "largest_move_of_a_sheet_atom_A": 1.26, "cell_moment_muB": {"r²SCAN+rVV10": 1.0, "HSE06+rVV10": 1.0, "rev-vdW-DF2": 1.0, "RPBE": 1.0}, "highest_filled_and_lowest_empty_level_from_the_upper_vacuum_eV": {"r²SCAN+rVV10": [-4.91, -4.5], "HSE06+rVV10": [-5.17, -4.37]}, "energy_of_bending_the_sheet_alone_eV": 3.62}, "path": {"about": "From above to below, in r²SCAN+rVV10, without the finer mesh. Energies count from the landing from above, and the images' include the smearing's entropy.", "steps": [{"minimum_eV": 0.0, "height_A": 1.75, "nearest_neighbours_A": {"W": [2.5, 2.59, 2.66], "Se": [2.89]}}, {"hop": "climbed", "top_eV": 1.58, "images_height_A": [1.75, 1.27, 0.84, 0.73, 0.64, 0.23, 0.03, -0.49, -0.35], "images_eV": [0.0, 0.64, 0.9, 0.96, 1.58, 1.38, 0.89, 0.97, 0.47], "images_cell_moment_muB": [3.0, 1.0, 1.0, 1.0, 1.0, 1.0, 1.0, 1.0, 1.0], "its_dips_relaxed": [{"minimum_eV": 0.89, "height_A": 0.01, "nearest_neighbours_A": {"W": [2.39, 2.48, 2.67, 3.1], "Se": [2.48, 2.5, 2.61, 2.69]}}]}, {"minimum_eV": 0.47, "height_A": -0.35, "nearest_neighbours_A": {"W": [2.44, 2.81, 2.97, 3.18, 3.25], "Se": [2.45, 2.46, 2.49, 2.59]}}, {"hop": "climbed", "top_eV": 0.66, "images_height_A": [-0.35, -0.37, -0.39, -0.4, -0.42, -0.42, -0.22, -0.22], "images_eV": [0.47, 0.52, 0.66, 0.58, 0.56, 0.57, 0.54, 0.52], "images_cell_moment_muB": [1.0, 1.0, 1.0, 1.0, 1.0, 1.0, 1.0, 1.0]}, {"minimum_eV": 0.52, "height_A": -0.22, "nearest_neighbours_A": {"W": [2.38, 3.12, 3.13, 3.13, 3.3], "Se": [2.46, 2.49, 2.55, 2.55]}}, {"hop": "climbed", "top_eV": 0.97, "images_height_A": [-0.22, -0.21, -0.39, -0.32, -0.28], "images_eV": [0.52, 0.67, 0.97, 0.59, 0.46], "images_cell_moment_muB": [1.0, 1.0, 1.0, 1.0, 1.0]}, {"minimum_eV": 0.46, "height_A": -0.28, "nearest_neighbours_A": {"W": [2.41, 2.81, 2.83, 3.18, 3.29], "Se": [2.47, 2.53, 2.59, 2.68]}}], "crosses_this_far_from_the_axis_A": 1.8, "higher_paths_tops_eV": [2.05]}, "structures": {"about": "Cartesian positions in Å, from r²SCAN+rVV10, of the guest and of 24 of the sheet's atoms about its way.", "cell": [[14.846, 8.572, 0.0], [-14.846, 8.572, 0.0], [0.0, 0.0, 17.0]], "empty": ["W 4.09 -3.31 -0.03", "W 2.30 -0.55 -0.15", "Se 3.95 -1.41 1.60", "Se 4.11 -1.41 -1.70", "Se -3.97 1.44 1.63", "Se -4.11 1.45 -1.69", "W -0.72 -0.41 -0.25", "Se 0.80 -1.45 -1.93", "W -2.35 2.32 -0.11", "Se -0.86 1.42 -1.93", "W 0.68 2.27 -0.15", "Se 2.18 1.26 1.59", "Se 2.45 1.41 -1.73", "Se 0.75 4.13 1.60", "Se 0.83 4.26 -1.70", "W -2.40 -3.26 -0.02", "Se -0.74 -4.16 1.63", "Se -0.80 -4.28 -1.69", "W 0.84 -3.19 -0.11", "Se 2.41 -4.18 1.62", "Se 2.46 -4.30 -1.70", "W -4.03 -0.44 -0.02", "Se -2.20 -1.27 1.57", "Se -2.45 -1.41 -1.76"], "landing_from_above": ["Re 0.64 -1.18 1.59", "W 4.12 -3.33 -0.02", "W 2.43 -0.49 -0.15", "Se 4.02 -1.42 1.62", "Se 4.17 -1.45 -1.72", "Se -3.96 1.45 1.60", "Se -4.12 1.44 -1.71", "W -0.80 -0.32 -0.26", "Se 0.82 -1.44 -1.85", "W -2.35 2.34 -0.16", "Se -0.84 1.49 -2.00", "W 0.66 2.30 -0.14", "Se 2.19 1.30 1.62", "Se 2.45 1.47 -1.74", "Se 0.75 4.15 1.60", "Se 0.84 4.28 -1.70", "W -2.44 -3.30 -0.01", "Se -0.78 -4.20 1.67", "Se -0.83 -4.29 -1.67", "W 0.82 -3.26 -0.05", "Se 2.44 -4.21 1.65", "Se 2.49 -4.30 -1.68", "W -4.05 -0.45 -0.03", "Se -2.25 -1.30 1.60", "Se -2.50 -1.45 -1.77"], "landing_from_below": ["Re -0.44 -0.79 -0.24", "W 4.12 -3.36 -0.09", "W 2.36 -0.65 -0.19", "Se 4.00 -1.47 1.56", "Se 4.17 -1.44 -1.75", "Se -4.03 1.46 1.74", "Se -4.18 1.39 -1.69", "W -1.25 0.93 1.23", "Se 0.98 -1.57 -2.10", "W -2.58 2.52 -0.13", "Se -0.88 1.31 -1.68", "W 0.73 2.28 -0.05", "Se 2.28 1.20 1.59", "Se 2.45 1.37 -1.71", "Se 0.73 4.16 1.64", "Se 0.81 4.24 -1.68", "W -2.36 -3.32 -0.07", "Se -0.69 -4.21 1.56", "Se -0.80 -4.34 -1.77", "W 0.89 -3.29 -0.22", "Se 2.44 -4.22 1.56", "Se 2.53 -4.39 -1.78", "W -4.08 -0.45 0.07", "Se -2.24 -1.40 1.65", "Se -2.43 -1.41 -1.68"], "top_of_the_path": ["Re -0.04 -1.54 0.68", "W 4.14 -3.39 -0.03", "W 2.37 -0.61 -0.01", "Se 4.01 -1.49 1.66", "Se 4.11 -1.45 -1.66", "Se -3.79 1.44 1.57", "Se -4.18 1.41 -1.74", "W -1.51 0.42 0.25", "Se 0.82 -1.61 -1.65", "W -2.48 2.69 -0.30", "Se -0.90 1.58 -1.91", "W 0.63 2.40 -0.15", "Se 2.17 1.32 1.61", "Se 2.38 1.35 -1.65", "Se 0.70 4.21 1.58", "Se 0.85 4.31 -1.74", "W -2.43 -3.33 0.04", "Se -0.67 -4.20 1.67", "Se -0.83 -4.34 -1.73", "W 1.03 -3.61 -0.19", "Se 2.55 -4.37 1.64", "Se 2.67 -4.47 -1.82", "W -4.19 -0.54 0.03", "Se -2.41 -1.44 1.87", "Se -2.39 -1.29 -1.50"]}, "run_times": ["relaxation with r²SCAN+rVV10 in our DFT code (3 atoms): 8 s on 8 vCPUs (AMD EPYC).", "starting structures, relaxed by the learned potential PET-MAD-S 1.6 (79 atoms): 58 s on 4 vCPUs (AMD EPYC).", "r²SCAN+rVV10 relaxations in our DFT code, with searches for lower electronic states, 33 runs (79 to 80 atoms): 139 to 1,327 s each on 16 vCPUs (AMD EPYC, AMD EPYC 9755, Intel Xeon).", "a search for resting places and paths, by the learned potential PET-MAD-S 1.6 (80 atoms): 920 s on 8 vCPUs (Intel Xeon).", "r²SCAN+rVV10 climbing elastic band in our DFT code, with a search for lower electronic states at its top, 6 runs (80 atoms): 1,744 to 4,412 s each on 16 vCPUs (AMD EPYC, Intel Xeon).", "single points in our DFT code, with searches for lower electronic states, by r²SCAN+rVV10, rev-vdW-DF2, RPBE, 5 runs (1 to 80 atoms): 41 to 1,565 s each on 16 vCPUs (AMD EPYC, Intel Xeon).", "HSE06+rVV10 single point in our DFT code, started from r²SCAN+rVV10's, with searches for lower electronic states, 3 runs (80 atoms): 41 to 48 s each on one H100.", "single points in our DFT code, with searches for lower electronic states, by r²SCAN+rVV10 (79 atoms): 1,103 s on 16 vCPUs (Intel Xeon).", "HSE06+rVV10 single point in our DFT code, started from r²SCAN+rVV10's, with searches for lower electronic states, 2 runs (1 to 79 atoms): 19 to 45 s each on one H200.", "r²SCAN+rVV10 relaxation of the solid metal in our DFT code (2 atoms): 11 s on 8 vCPUs (AMD EPYC)."]}